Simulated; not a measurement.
{"material": "amorphous Zr₇₂Ta₂₈ oxide", "family": "optical oxide films and glasses", "design": {"base": "Zr", "second": "Ta", "second_percent": 28, "third": null, "third_percent": 0, "fourth": null, "fourth_percent": 0}, "nominal_atomic_percent": {"O": 68.15, "Ta": 8.92, "Zr": 22.93}, "method": "One cell of this glass, which learned potentials quenched from the melt and DFT then relaxed. One cell's values scatter about the glass's. Springs kept the hot anions from pairing. So fast a quench leaves more disorder than a real glass has, and the composition may really crystallise or unmix. VASP then calculated the cells in r²SCAN+rVV10 at one k-point, without spin. A cell counts as relaxed if no force is over 0.15 eV/Å. A learned potential proposes how the ions follow a strain or a field, and directions in which it slides are pinned. That can leave one cell's modulus a fifth too high. The moduli are Voigt's averages, an upper bound. Neighbours are counted within 1.32 times the cation's usual distance to its three nearest anions, and their means are over the cations. The mean bond length averages each kind of bond's median. The formation energy is from the elements' crystals and molecules, whose runs had their own cutoff and k-meshes, with no correction. The electrons' responses are plain r²SCAN's. The spectrum is of independent electrons on a finer mesh, with the empty bands raised by HSE06's shift. Tauc's line is fitted where α is 30,000 to 200,000 per cm, and no gap is given where it ends well below the cells' lowest transitions. The index is at 633 nm, from ε∞ in a finite field, with that spectrum's dispersion.", "check_against_measurements": {"summary": "Against measurements on dense films and bulk glasses of oxides and oxynitrides, this method's mean error, and its root-mean-square error in a change, were: density 1% low and 5% (45 cases); Young's modulus 18% low and 21% (29 cases); index 1% high and 3% (34 cases); dielectric constant κ 3% low and 37% (76 cases); Tauc gap 13% low and 23% (31 cases, and 1 with no value). Over amorphous materials of all sorts, they were 1% high and 2% for 50 bond lengths, and 1% high and 13% for 53 coordination numbers. No formation energy or thermal conductivity was compared.", "properties": {"density": {"bar": "met", "least_change_taken_as_resolved": "12%"}, "Young's modulus": {"bar": "missed, with an error in a change of 21% (23% among films), against a bar of 11% and 64% for predicting no change", "least_change_taken_as_resolved": "26%"}, "refractive index": {"bar": "missed, with an error in a change of 4.1% among films, against a bar of 3.5% and 19% for predicting no change", "least_change_taken_as_resolved": "7%"}, "dielectric constant κ": {"bar": "missed, with an error in a change of 37% (45% among films), against a bar of 15% and 90% for predicting no change", "least_change_taken_as_resolved": "57%"}, "Tauc gap": {"bar": "missed, with an error in a change of 23%, against a bar of 9% and 39% for predicting no change", "least_change_taken_as_resolved": "26%"}, "mean bond length": {"bar": "missed, with an error in a change of 2.7% among films, against a bar of 2% and 22% for predicting no change", "least_change_taken_as_resolved": "4%"}, "mean coordination number": {"bar": "missed, with an error in a change of 13% (15% among films), against a bar of 10% and 69% for predicting no change", "least_change_taken_as_resolved": "17%"}}}, "known_limit": "In the comparison with measurements, five of nine films with much La or Zr had a calculated κ of 1.6 to 1.8 times the measured one, though two of LaLuO₃ had a third too little. So a rise in κ that comes from adding either may not be real.", "atoms_in_the_cell": {"O": 71, "Ta": 10, "Zr": 23}, "density_g_per_cm3": 6.327, "youngs_modulus_gpa": 126.543, "mean_coordination": 6.364, "mean_bond_length_angstrom": 2.091, "formation_energy_ev_per_atom": -3.452, "static_dielectric_constant": 20.437, "refractive_index": 2.173, "tauc_gap_ev": 4.781, "bulk_modulus_gpa": 126.805, "shear_modulus_gpa": 47.442, "electronic_dielectric_constant": 4.544, "hse06_gap_between_levels_at_gamma_ev": 4.53, "failures": [], "structure_from_the_learned_potential": {"cubic_cell_side_angstrom": 11.002, "positions_angstrom": {"O": [[6.945, 7.8, 9.249], [8.385, 8.071, 0.376], [6.716, 6.313, 6.927], [3.868, 8.796, 2.323], [3.225, 3.953, 3.286], [9.189, 3.152, 2.929], [10.483, 3.27, 4.986], [0.525, 7.33, 0.582], [10.203, 4.355, 0.576], [2.896, 2.65, 8.826], [3.957, 1.515, 3.698], [4.872, 3.503, 10.402], [4.634, 8.002, 6.675], [8.587, 8.123, 7.402], [6.723, 7.857, 4.769], [6.143, 3.195, 6.312], [3.818, 2.275, 6.228], [5.386, 1.372, 8.903], [8.725, 6.062, 2.728], [1.935, 10.703, 7.129], [2.733, 3.364, 0.691], [4.166, 10.429, 6.183], [5.526, 5.159, 3.888], [3.658, 0.939, 1.262], [0.093, 10.574, 2.664], [10.953, 8.53, 8.414], [7.79, 5.684, 0.031], [9.204, 0.943, 1.429], [1.408, 1.342, 10.494], [9.937, 6.69, 9.774], [3.607, 5.339, 8.58], [6.962, 9.923, 6.593], [0.296, 0.227, 5.102], [6.459, 2.393, 3.799], [2.581, 8.039, 8.137], [8.16, 9.384, 2.63], [5.354, 9.578, 8.493], [6.489, 4.277, 8.601], [1.554, 2.022, 3.987], [6.632, 0.637, 1.505], [1.234, 2.276, 6.705], [6.007, 9.283, 0.586], [3.164, 10.895, 9.29], [9.949, 9.907, 10.826], [10.148, 5.763, 5.647], [1.502, 5.161, 10.242], [9.291, 3.836, 7.37], [1.373, 7.797, 3.005], [1.176, 8.062, 5.768], [6.82, 3.417, 1.35], [9.704, 8.841, 5.023], [7.835, 1.368, 7.46], [7.916, 4.932, 4.769], [0.144, 3.125, 8.917], [5.728, 10.127, 3.811], [8.097, 2.837, 10.152], [0.736, 2.045, 1.756], [1.789, 9.74, 0.674], [1.774, 5.062, 5.511], [10.389, 0.625, 8.706], [5.404, 5.969, 10.716], [3.414, 7.047, 4.691], [2.917, 7.371, 10.573], [2.62, 10.068, 4.288], [6.304, 7.026, 2.042], [0.874, 6.017, 7.679], [0.28, 5.304, 2.998], [4.243, 4.825, 6.235], [7.739, 10.487, 9.567], [2.986, 6.091, 1.694], [8.57, 0.708, 4.035]], "Ta": [[6.909, 6.311, 3.682], [6.54, 7.427, 0.205], [9.773, 4.753, 3.979], [3.488, 9.667, 7.845], [2.674, 2.328, 2.475], [6.648, 0.134, 8.213], [2.304, 8.031, 1.311], [6.535, 8.094, 7.376], [6.774, 4.142, 10.542], [7.622, 2.097, 2.437]], "Zr": [[9.146, 8.516, 9.375], [3.483, 5.235, 10.764], [4.97, 10.469, 2.004], [10.538, 1.418, 3.618], [7.93, 9.844, 4.498], [9.225, 2.214, 8.644], [2.509, 0.888, 5.451], [4.285, 8.932, 4.709], [0.353, 4.103, 6.736], [4.835, 3.284, 4.697], [1.084, 7.087, 9.475], [2.971, 6.338, 6.726], [0.291, 0.067, 0.727], [1.274, 1.16, 8.409], [7.49, 4.502, 6.761], [8.123, 10.251, 0.873], [10.478, 7.565, 6.586], [9.771, 6.23, 0.822], [0.652, 9.386, 4.285], [2.207, 5.835, 3.589], [3.759, 1.647, 10.292], [0.754, 3.406, 10.873], [4.54, 3.595, 7.835]]}}, "structure_relaxed_by_dft": {"cubic_cell_side_angstrom": 10.98, "positions_angstrom": {"O": [[6.931, 7.767, 9.233], [8.363, 8.062, 0.376], [6.713, 6.296, 6.91], [3.859, 8.791, 2.304], [3.212, 3.941, 3.291], [9.172, 3.157, 2.916], [10.474, 3.263, 4.968], [0.53, 7.319, 0.579], [10.159, 4.346, 0.554], [2.876, 2.659, 8.81], [3.958, 1.49, 3.682], [4.867, 3.481, 10.384], [4.615, 7.987, 6.684], [8.565, 8.143, 7.379], [6.662, 7.85, 4.774], [6.136, 3.17, 6.302], [3.802, 2.265, 6.213], [5.365, 1.395, 8.842], [8.695, 6.056, 2.728], [1.93, 10.662, 7.118], [2.727, 3.368, 0.699], [4.177, 10.409, 6.178], [5.503, 5.133, 3.869], [3.629, 0.944, 1.257], [0.125, 10.581, 2.656], [10.93, 8.519, 8.393], [7.775, 5.685, 0.051], [9.174, 0.947, 1.425], [1.441, 1.35, 10.476], [9.912, 6.684, 9.749], [3.598, 5.329, 8.566], [6.935, 9.915, 6.556], [0.293, 0.214, 5.109], [6.457, 2.375, 3.787], [2.562, 8.013, 8.124], [8.15, 9.372, 2.629], [5.361, 9.562, 8.478], [6.484, 4.267, 8.582], [1.554, 2.004, 3.983], [6.604, 0.648, 1.476], [1.228, 2.252, 6.686], [5.991, 9.269, 0.588], [3.174, 10.869, 9.273], [9.921, 9.871, 10.832], [10.118, 5.748, 5.637], [1.494, 5.154, 10.228], [9.281, 3.81, 7.364], [1.382, 7.79, 3.001], [1.174, 8.031, 5.752], [6.806, 3.434, 1.36], [9.682, 8.814, 5.003], [7.853, 1.355, 7.421], [7.895, 4.924, 4.759], [0.145, 3.107, 8.896], [5.73, 10.116, 3.804], [8.065, 2.809, 10.137], [0.726, 2.067, 1.745], [1.777, 9.728, 0.647], [1.762, 5.049, 5.494], [10.388, 0.599, 8.77], [5.404, 5.934, 10.697], [3.415, 7.031, 4.68], [2.925, 7.36, 10.545], [2.625, 10.031, 4.287], [6.276, 7.025, 2.046], [0.865, 5.992, 7.667], [0.265, 5.316, 2.962], [4.241, 4.808, 6.215], [7.717, 10.481, 9.537], [2.986, 6.082, 1.692], [8.564, 0.712, 4.031]], "Ta": [[6.879, 6.298, 3.679], [6.526, 7.414, 0.208], [9.747, 4.75, 3.966], [3.485, 9.635, 7.827], [2.665, 2.325, 2.465], [6.625, 0.147, 8.172], [2.303, 8.026, 1.3], [6.535, 8.075, 7.365], [6.752, 4.141, 10.527], [7.618, 2.089, 2.413]], "Zr": [[9.136, 8.525, 9.361], [3.478, 5.226, 10.748], [4.948, 10.475, 2.015], [10.523, 1.43, 3.622], [7.914, 9.839, 4.502], [9.202, 2.182, 8.645], [2.506, 0.871, 5.438], [4.31, 8.901, 4.711], [0.342, 4.083, 6.735], [4.834, 3.257, 4.684], [1.079, 7.068, 9.453], [2.966, 6.314, 6.716], [0.288, 0.082, 0.712], [1.28, 1.153, 8.389], [7.485, 4.48, 6.752], [8.09, 10.217, 0.869], [10.449, 7.55, 6.567], [9.755, 6.219, 0.831], [0.653, 9.37, 4.27], [2.201, 5.826, 3.583], [3.74, 1.647, 10.267], [0.747, 3.404, 10.851], [4.539, 3.576, 7.815]]}}, "run_times": ["melt and quench on the learned potential PET-MAD-S 1.6 (with VASP's single points, to correct its pressure), 6 runs (97 to 104 atoms): 5,310 to 10,799 s each on 4 vCPUs (AMD EPYC).", "r²SCAN+rVV10 relaxation in VASP, 6 runs (97 to 104 atoms): 208 to 1,345 s each on 16 vCPUs (AMD EPYC, Intel Xeon).", "r²SCAN response to a field in VASP, 4 runs (97 to 104 atoms): 1,460 to 1,926 s each on 16 vCPUs (AMD EPYC).", "r²SCAN+rVV10 force constants in VASP, 4 runs (97 to 104 atoms): 426 to 750 s each on 16 vCPUs (AMD EPYC, Intel Xeon).", "r²SCAN+rVV10 elastic constants in VASP, 6 runs (97 to 104 atoms): 705 to 1,353 s each on 16 vCPUs (AMD EPYC).", "HSE06 levels in VASP, 4 runs (97 to 104 atoms): 166 to 321 s each on 16 vCPUs (AMD EPYC, Intel Xeon).", "r²SCAN optical spectrum in VASP, 4 runs (97 to 104 atoms): 562 to 1,155 s each on 16 vCPUs (AMD EPYC, Intel Xeon)."]}